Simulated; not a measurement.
{"formula": "C30H24MnN4O8", "space_group": "P-1", "property": "relaxed structure and formation energy", "method": {"name": "r²SCAN+rVV10", "program": "dft", "known_error": "On molecular and organic crystals with hydrogen in our tests, none with a Hubbard U, it put 14 formation energies 0.1 eV per atom below their measured enthalpies, and made volumes 5% too small, on average. Its competing phases and elements may have used one too. Put on one zero, their energies agreed within 0.13 meV per atom in nine of ten, but about one magnetic run in fifty ended in another state."}, "notes": ["The hull is built from a list of measured and predicted phases of these elements, in the same method. Most of those were relaxed by a learned potential and then loosely by DFT, which in a few left the potential's cell as it was.", "In our tests the cohesive energies of 22 transition metals missed by 0.4 eV per atom on average, and a compound carries its elements' errors in proportion.", "The formation energy leaves out zero-point energy, which matters with so much hydrogen, and in our tests those of compounds rich in N–H bonds lay 0.06 to 0.19 eV per atom below their measured enthalpies.", "An organic compound can lie far above the hull and still keep, since its bonds change only over high barriers.", "The groups are judged by their atoms' distances, and leave out bonds to metals.", "A label such as N1 counts that element's sites, in the structure's order.", "The formation energy is relative to N₂ molecules, H₂ molecules, antiferromagnetic δ-Mn (lower in r²SCAN+rVV10 than its usual form), graphite and O₂ molecules.", "Our list of phases has no other structure of this formula, so none was compared.", "Without a U, the gap in r²SCAN+rVV10 of a compound with moments on an open d shell can be several times too narrow.", "r²SCAN+rVV10 can choose the wrong magnetic order, or give one to a crystal that really has none."], "caution": "Some of these results are doubtful; see the notes after them.", "values": {"formation_energy_eV_per_atom": -0.306, "energy_above_hull_meV_per_atom": 171, "cohesive_energy_eV_per_atom": 5.27, "band_gap_eV": 0.94, "gap_is_direct": false, "least_direct_gap_eV": 1.01, "density_g_per_cm3": 1.61, "volume_Å3_per_atom": 9.61, "magnetic_order": "ferromagnetic", "kind_of_order_is_decided_in_this_method": false, "net_moment_μB_per_formula_unit": 5.0, "covalent_groups_of_non_metals_per_formula_unit": {"C10H8N2": 1, "C10H6NO3": 2, "H2O": 2}, "dimensions_of_bonding": 1, "is_polar": false, "nearest_neighbours_Å": {"H–O": 0.99, "N–H": 1.03, "H–C": 1.08, "C–O": 1.25, "N–C": 1.34, "C–C": 1.36, "Mn–O": 2.15}, "neighbours": {"N1": "2 C at 1.34 Å (118° apart) and 1 Mn at 2.23 Å", "N2": "1 H at 1.03 Å and 2 C at 1.36 and 1.37 Å (C–N–C 125°)", "H1, H3, H5, H6, H7, H8, H10, H11 and H12": "1 C at 1.08 to 1.09 Å", "H2": "1 N at 1.03 Å, facing 1 O at 1.88 Å (N–H···O 158°)", "H4 and H9": "1 O at 0.99 Å, facing 1 O at 1.68 to 1.69 Å (O–H···O 166 to 169°)", "Mn": "4 O (2 at 2.15 and 2 at 2.22 Å) and 2 N at 2.23 Å [MnO₄N₂ octahedron, angles 86 to 94°]", "C1, C11 and C15": "3 C at 1.36 to 1.51 Å", "C2 and C5": "1 H at 1.08 Å, 1 N at 1.34 Å and 1 C at 1.38 Å (N–C–C 123°)", "C3, C4, C6, C7, C10, C12 and C14": "1 H at 1.08 to 1.09 Å and 2 C at 1.36 to 1.43 Å (C–C–C 119 to 121°)", "C8": "1 O at 1.26 Å, 1 N at 1.36 Å and 1 C at 1.43 Å", "C9": "1 N at 1.37 Å and 2 C at 1.40 and 1.41 Å", "C13": "2 O at 1.25 and 1.26 Å (127° apart) and 1 C at 1.51 Å", "O1": "2 H at 0.99 Å (106° apart) and 1 Mn at 2.22 Å", "O2 and O4": "1 C at 1.25 to 1.26 Å", "O3": "1 C at 1.26 Å and 1 Mn at 2.15 Å (C–O–Mn 130°)"}, "lowest_mixture_of_other_formulas": [{"formula": "C", "share_of_atoms": 0.444}, {"formula": "NH3·H2O", "space_group": "Pbca", "share_of_atoms": 0.366, "formation_energy_eV_per_atom": -0.675}, {"formula": "H2O", "space_group": "R-3", "share_of_atoms": 0.067, "formation_energy_eV_per_atom": -1.067, "structure_is_from": "the Materials Project"}, {"formula": "(NH4)2CO3·H2O", "space_group": "Pnma", "share_of_atoms": 0.063, "formation_energy_eV_per_atom": -0.855, "structure_is_from": "OQMD"}, {"formula": "MnO(OH)", "space_group": "P2_1/c", "share_of_atoms": 0.06, "formation_energy_eV_per_atom": -1.754, "structure_is_from": "the Materials Project"}], "energy_above_that_mixture_meV_per_atom": 171}, "structure": {"cell": {"a": 8.346, "b": 9.585, "c": 9.482, "alpha": 105.57, "beta": 103.68, "gamma": 109.32}, "sites": [["N", "2i", 0.0108, 0.816, 0.8056], ["N", "2i", 0.1848, 0.9235, 0.4687], ["H", "2i", 0.0654, 0.7341, 0.1712], ["H", "2i", 0.0669, 0.9209, 0.4016], ["H", "2i", 0.1683, 0.158, 0.3652], ["H", "2i", 0.1866, 0.1765, 0.8526], ["H", "2i", 0.1869, 0.3747, 0.5834], ["H", "2i", 0.1963, 0.5548, 0.7538], ["H", "2i", 0.192, 0.7727, 0.9575], ["H", "2i", 0.1742, 0.5304, 0.0667], ["H", "2i", 0.2851, 0.237, 0.0362], ["H", "2i", 0.412, 0.493, 0.2445], ["H", "2i", 0.4474, 0.085, 0.8487], ["H", "2i", 0.4602, 0.3438, 0.4723], ["Mn", "1a", 0, 0, 0], ["C", "2i", 0.0019, 0.5654, 0.5636], ["C", "2i", 0.0916, 0.2266, 0.3438], ["C", "2i", 0.101, 0.3495, 0.4663], ["C", "2i", 0.1093, 0.6113, 0.7198], ["C", "2i", 0.1094, 0.735, 0.8355], ["C", "2i", 0.1701, 0.7172, 0.248], ["C", "2i", 0.2322, 0.6051, 0.1906], ["C", "2i", 0.2491, 0.0207, 0.6229], ["C", "2i", 0.2453, 0.8121, 0.4082], ["C", "2i", 0.3671, 0.5835, 0.2907], ["C", "2i", 0.382, 0.7928, 0.511], ["C", "2i", 0.3935, 0.0066, 0.7263], ["C", "2i", 0.4055, 0.1272, 0.2118], ["C", "2i", 0.4395, 0.6755, 0.4488], ["C", "2i", 0.454, 0.8941, 0.6736], ["O", "2i", 0.167, 0.204, 0.9533], ["O", "2i", 0.1783, 0.1139, 0.6663], ["O", "2i", 0.2459, 0.0177, 0.1559], ["O", "2i", 0.4584, 0.2503, 0.1819]], "relaxed_in": "r²SCAN+rVV10", "before_relaxation": {"source": "a measured one from the Crystallography Open Database", "space_group": "P-1", "cell": {"a": 8.471, "b": 9.733, "c": 9.815, "alpha": 107.07, "beta": 104.86, "gamma": 107.85}, "sites": [["N", "2i", 0.0113, 0.8138, 0.8055], ["N", "2i", 0.1864, 0.9249, 0.4765], ["H", "2i", 0.0862, 0.7339, 0.192], ["H", "2i", 0.0956, 0.9231, 0.4211], ["H", "2i", 0.1562, 0.1718, 0.3628], ["H", "2i", 0.1698, 0.1734, 0.8676], ["H", "2i", 0.1709, 0.3735, 0.5631], ["H", "2i", 0.1804, 0.5589, 0.7413], ["H", "2i", 0.1811, 0.76, 0.9327], ["H", "2i", 0.1893, 0.5486, 0.097], ["H", "2i", 0.2582, 0.2255, 0.0295], ["H", "2i", 0.4078, 0.5116, 0.2603], ["H", "2i", 0.4455, 0.0762, 0.8333], ["H", "2i", 0.4717, 0.3353, 0.4791], ["Mn", "1a", 0, 0, 0], ["C", "2i", 0.0028, 0.5655, 0.5636], ["C", "2i", 0.0887, 0.2278, 0.3414], ["C", "2i", 0.0977, 0.3489, 0.463], ["C", "2i", 0.1091, 0.611, 0.7166], ["C", "2i", 0.1091, 0.7326, 0.8314], ["C", "2i", 0.1753, 0.721, 0.2584], ["C", "2i", 0.2367, 0.6101, 0.2023], ["C", "2i", 0.2482, 0.0214, 0.6279], ["C", "2i", 0.2484, 0.8144, 0.4168], ["C", "2i", 0.3684, 0.5881, 0.3], ["C", "2i", 0.3829, 0.7961, 0.5173], ["C", "2i", 0.3931, 0.0078, 0.7296], ["C", "2i", 0.403, 0.1218, 0.2084], ["C", "2i", 0.4404, 0.6799, 0.4556], ["C", "2i", 0.4549, 0.8983, 0.6787], ["O", "2i", 0.1609, 0.1973, 0.9554], ["O", "2i", 0.1771, 0.1122, 0.6714], ["O", "2i", 0.2457, 0.0184, 0.1563], ["O", "2i", 0.4527, 0.239, 0.1794]]}}, "measured": ["Measured at 298 K: a = 8.471 Å, b = 9.733 Å, c = 9.815 Å, α = 107.07°, β = 104.86° and γ = 107.85° (Qin et al., CrystEngComm, 2012; COD 7214725). The relaxed volume is 5.4% smaller. In the measured cell, the relaxed fractional coordinates put every atom but H within 0.11 Å of its measured place, and every H within 0.27 Å. A measured place of H is often rough, above all where it was found with X-rays, which hardly see H and put it too near the atom that it is bonded to."], "notes_on_the_results": {"notes": ["DFT reaches this structure both by itself and after a learned potential has taken the relaxation's first steps. No distortion of lower symmetry was looked for, except any that an order of spins or orbitals brings, so the crystal may be unstable against one.", "Another state ties with parallel spins, which are shown by convention.", "Its volume ends 5% smaller than in the measured structure from which it began. The calculation leaves out thermal and zero-point expansion.", "The strongest bonds, judged by their lengths, form chains, and the shortest contact between those is H–O at 1.68 Å. Between atoms other than H it is O–O at 2.66 Å.", "The magnetic order is undecided, since the lowest states are too close to rank with confidence. The spins lie 8.3 Å or more apart and hardly couple, so they would be paramagnetic at all but the lowest temperatures.", "The band gap runs from the top of the valence bands at the zone-boundary point k = (0.5, 0, −0.5) in the majority spin to the bottom of the conduction bands at the zone-boundary point k = (0.5, 0, −0.5) in the other. The least direct gap within one spin lies at the zone-boundary point k = (0.5, 0, 0). Here k is in the reciprocal axes of the conventional cell."]}, "run_times": {"relaxation_and_ground_state": ["The learned potential PET-OMat, first guess at the structure, which DFT may not use (67 atoms): 89 s on 4 vCPUs (AMD EPYC).", "r²SCAN+rVV10 single point, 18 runs (spin-polarised): from 18 s (67 atoms, 18 k-points) to 1.9 min (67 atoms, 96 k-points) on 16 vCPUs (AMD EPYC), summing to 14 min.", "r²SCAN+rVV10 relaxation, 6 runs (spin-polarised): from 20 s (67 atoms, 18 k-points, 2 steps) to 2.4 min (67 atoms, 36 k-points, 14 steps) on 16 vCPUs (AMD EPYC), summing to 7.4 min.", "r²SCAN+rVV10 single point with band energies, 2 runs (67 atoms, 80 k-points, spin-polarised): 1.9 min (bands at 98 k-points) and 2.5 min (bands at 158 k-points) on 16 vCPUs (AMD EPYC).", "Together these used 6.9 vCPU-hours."]}}